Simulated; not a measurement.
{"formula": "Rb3AsBr6", "space_group": "P2_1/c", "property": "spin–orbit splittings at the band edges", "method": {"name": "r²SCAN with spin–orbit coupling", "program": "dft", "known_error": "In our tests on 11 semiconductors with no atom heavier than tellurium, r²SCAN's split-off energies were typically 5% under the measured ones (in Carrier and Wei, arXiv:cond-mat/0403409), while its gaps are usually too narrow, and its spin splittings have had only one test against measurement (Sakano et al., arXiv:1205.3005)."}, "notes": ["The bands, and so the gap, were made self-consistent with spin–orbit coupling, with no atom moved.", "The crystal has an inversion, which with time reversal keeps every level twofold, so no band's spins are split.", "Coordinates of k are in the reciprocal axes of the conventional cell.", "The remaining notes are on the crystal's structure and ground state.", "The gap of a halide in r²SCAN+rVV10 is typically 25 to 35% too narrow, by our tests."], "caution": "The crystal's structure or ground state is in some doubt; see the notes after the results.", "structure": {"cell": {"a": 7.607, "b": 8.425, "c": 13.651, "beta": 124.4}, "sites": [["Rb", "2a", 0, 0, 0], ["Rb", "4e", 0.2916, 0.0902, 0.7544], ["As", "2d", 0.5, 0, 0.5], ["Br", "4e", 0.165, 0.0336, 0.2784], ["Br", "4e", 0.2572, 0.6589, 0.0499], ["Br", "4e", 0.4083, 0.2245, 0.0584]], "relaxed_in": "r²SCAN+rVV10", "starting_structure": "a calculated one from the Alexandria database"}, "values": {"r²SCAN_gap_without_the_coupling_eV": 3.34, "r²SCAN_gap_with_the_coupling_eV": 3.24, "valence_top_at": "zone-boundary point k = (0, 0.5, 0.5)", "conduction_bottom_at": "zone-boundary point k = (0.5, 0, −1)", "valence_spin_splitting_meV": 0, "valence_spin_splitting_coefficient_α_eV_Å": 0, "conduction_spin_splitting_meV": 0, "conduction_spin_splitting_coefficient_α_eV_Å": 0}, "ground_state": {"method": "r²SCAN+rVV10", "program": "dft", "energy_above_hull_meV_per_atom": 43, "magnetic_order": "none"}, "notes_on_the_results": {"notes": ["Without the coupling, neither edge is a threefold level that lies clear of the other bands, so no split-off energy is given.", "The remaining notes are on the crystal's structure and ground state.", "Learned potentials relaxed some other structures of this formula and put them higher, and DFT didn't calculate them, so one may still be lower."]}, "run_times": {"this_property": ["r²SCAN single point (20 atoms, 18 k-points): 16 s on 4 vCPUs (Intel Xeon).", "r²SCAN single point (20 atoms, 60 k-points): 14 s on 16 vCPUs (Intel Xeon).", "r²SCAN single point with band energies, 2 runs (20 atoms, 18 k-points): 14 s (bands at 31 k-points) and 17 s (bands at 57 k-points) on 16 vCPUs (Intel Xeon).", "r²SCAN+SOC single point with band energies (20 atoms, 18 k-points, with a search for the band edges over many further k-points): 28 s on 16 vCPUs (Intel Xeon).", "Together these used 21 vCPU-minutes."]}}